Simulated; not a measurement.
{"formula": "NpAgSb2", "space_group": "P4/nmm", "property": "electric field gradients and quadrupole couplings", "method": {"name": "r²SCAN", "program": "dft", "known_error": "In our tests on 74 crystals, none a known magnet or with a U, 83 quadrupole couplings lay typically 10% from the measured ones, but small ones can be far off, and in four salts with nearly degenerate d orbitals Fe's Mössbauer splittings were mostly 1.6 to 3 times too large."}, "notes": ["The gradients are for atoms at rest. Vzz is the tensor's principal value of largest size. A coupling is the size of eQVzz/h, for the isotope's tabulated quadrupole moment Q (Stone, IAEA, INDC(NDS)-0833, 2021). A site's number counts its element's sites in the structure's order.", "Spin–orbit coupling is left out, which can move the gradients at and beside Np and Sb. In our tests it moved some heavy elements' by next to nothing, and Bi's in Bi₂Se₃ by over half.", "The gradients are those of the magnetic state, whose order, uneven filling of the orbitals or slight distortion can give a site a gradient or an asymmetry that the structure's symmetry forbids. Where it makes a site's atoms differ, the largest is given. An NQR line leaves out the hyperfine field of that order, which would split it.", "The remaining notes are on the crystal's structure and ground state.", "A partly filled 5f shell has several states in r²SCAN, and a calculation can end in one that is up to 0.1 eV per atom above the lowest, with another gap and another ranking of the magnetic orders. In our tests, r²SCAN's volumes for metals with moments on uranium, plutonium or americium ran from 6% too small to 15% too large.", "The ground state's moments on neptunium are the spins alone, without the orbital moments that spin–orbit coupling brings. The real moments on neptunium, and their order, may be quite different, and in many such metals they vanish.", "DFT can miss strong correlation in the 5f bands of neptunium, so the real states at the Fermi level may be quite different.", "r²SCAN can give a metal moments that are too large, or that the real one lacks, and can choose the wrong order."], "caution": "Some of these results are doubtful; see the notes after them.", "structure": {"origin_choice": 2, "cell": {"a": 4.346, "c": 10.728}, "sites": [["Np", "2c", 0.25, 0.25, 0.2655], ["Ag", "2a", 0.75, 0.25, 0], ["Sb", "2b", 0.75, 0.25, 0.5], ["Sb", "2c", 0.25, 0.25, 0.8226]], "relaxed_in": "r²SCAN", "starting_structure": "a calculated one from the Open Quantum Materials Database"}, "values": {"sites": {"Np": {"Vzz_1e21_V_per_m2": null}, "Ag": {"Vzz_1e21_V_per_m2": -0.8, "asymmetry": 0.62}, "Sb1": {"Vzz_1e21_V_per_m2": -40.0, "asymmetry": 0.04, "Vzz_axis": "along c", "isotope": "121Sb", "quadrupole_coupling_size_MHz": 525, "highest_NQR_line_MHz": 157}, "Sb2": {"Vzz_1e21_V_per_m2": 15.2, "asymmetry": 0.31, "Vzz_axis": "along c", "isotope": "121Sb", "quadrupole_coupling_size_MHz": 200, "highest_NQR_line_MHz": 58.9}}}, "ground_state": {"method": "r²SCAN", "program": "dft", "energy_above_hull_meV_per_atom": 0, "magnetic_order": "antiferromagnetic", "kind_of_order_is_decided_in_this_method": false}, "notes_on_the_results": {"notes": ["In 10²¹ V/m², Vzz comes out as +9.27 (asymmetry 0.17) at Np. That isn't given as a value, since the f shell may be partly filled, and this calculation can't be relied on for which of its orbitals are filled.", "By Löwdin's projections, Sb1's p orbital along the axis of Vzz holds 1.35 electrons, and the two across it 0.98 each on average; Sb2's p orbital along the axis of Vzz holds 1.25 electrons, and the two across it 1.29 each on average. These counts move charge from anions to cations, so they compare only between sites with like neighbours, and to about 0.03 electron. In our tests such counts followed large changes of a gradient, but not always those of about 10%.", "At Ag, a coarser mesh of k-points may change the gradient by up to a quarter, or by 0.04 × 10²¹ V/m² where it is small.", "The remaining notes are on the crystal's structure and ground state.", "The magnetic order is undecided, since the lowest states are too close to rank with confidence.", "A distortion to a lower symmetry shifts atoms by up to 0.03 Å, which is averaged out in the structure that is given."]}, "run_times": {"this_property": ["r²SCAN single point with electric field gradients, 2 runs (16 atoms, spin-polarised): 2.0 min (216 k-points) and 7.0 min (480 k-points) on 16 vCPUs.", "r²SCAN single point (16 atoms, 216 k-points, spin-polarised): 2.3 min on 16 vCPUs (AMD EPYC).", "Together these used 3.0 vCPU-hours."]}}